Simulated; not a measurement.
{"formula": "WN", "space_group": "P-6m2", "property": "Raman spectrum", "method": {"name": "harmonic modes at Γ, from force constants by perturbation theory in r²SCAN", "program": "The DFT code, with our own scripts for the modes and their symmetries", "known_error": "In our tests on 8 metals, half of 23 measured Raman lines were met within 2.1%, but three were 13 to 15% off."}, "notes": ["The lines' areas aren't calculated.", "The k-points can move a metal's low modes far: in our tests a denser mesh raised one by half in one metal, and made a large imaginary one real in another.", "The values leave out spin–orbit coupling.", "The remaining notes are on the crystal's structure and ground state.", "A real form can lie above another if it is made at high pressure or temperature. DFT can also misrank two forms, as r²SCAN puts rutile above anatase, and hcp Co above bcc."], "caution": "Some of these results are doubtful; see the notes after them.", "values": {"lines_allowed_by_symmetry": 1, "strongest_line_cm-1": 458, "strongest_line_percent_of_area": null, "strongest_line_efficiency_1e-9_per_cm_per_sr": null, "total_efficiency_1e-9_per_cm_per_sr": null, "lines": [{"frequency_cm-1": 458, "symmetry": "E′", "kinetic_energy_and_motion": "N 93%"}], "optical_modes_by_where_symmetry_allows_them": {"infrared": "A2″", "Raman and infrared": "E′"}}, "structure": {"cell": {"a": 2.852, "c": 2.891}, "sites": [["W", "1a", 0, 0, 0], ["N", "1d", "1/3", "2/3", 0.5]], "relaxed_in": "r²SCAN", "starting_structure": "a calculated one from the Materials Project"}, "ground_state": {"method": "r²SCAN", "program": "dft", "energy_above_hull_meV_per_atom": 326, "magnetic_order": "none"}, "notes_on_the_results": {"notes": ["In r²SCAN the crystal has no gap, so any laser would be in resonance.", "Its harmonic spectrum, by frozen waves, has a mode of 214i cm⁻¹ at K, so the crystal may distort at 0 K, and all of this is for the undistorted structure.", "The remaining notes are on the crystal's structure and ground state.", "The crystal lies 326 meV per atom above another structure of this formula, one from OQMD in space group Pm-3m."]}, "run_times": {"this_property": ["r²SCAN DFPT Γ-point phonons with their ground state (2 atoms, 23×23×23 k-mesh): 52 s on 16 vCPUs (AMD EPYC)."]}}